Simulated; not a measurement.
{"formula": "SrIr2In3", "space_group": "Cmcm", "property": "optical response and colour of a metal", "method": {"name": "r²SCAN", "program": "dft", "known_error": "In our tests on 21 metals, its reflectance near 633 nm missed the measured one by 4 percentage points in the median, but by 19 to 28 in copper, TiN and AuAl₂, and in an earlier test by 38 in VN."}, "notes": ["The spectrum is that of independent particles, without local fields or spin–orbit coupling. The free electrons' damping isn't calculated, but taken as 0.1 eV. The transitions between bands are smeared by 0.1 eV, and their lifetimes, which would smooth peaks and dips, are left out.", "A reflectance is a flat surface's at normal incidence, and the colour is that of its mirror reflection in daylight. They and ε are means over polarisations. The film is free-standing and has that mean ε, and the sunlight is AM1.5G. The sphere is far smaller than the wavelength, and a value for a range is a mean over photon energy.", "The lowest plasmon is taken as the first energy at which ε₁ rises through zero with an ε₂ under 2, or under 5 if that zero is sharp. The strongest peak of energy loss can lie far higher. Over 8 eV ε₁ often grazes zero, so the plasmon can be many eV wide, and another zero could have counted. Its energy hasn't been tested against measurement."], "structure": {"cell": {"a": 10.259, "b": 8.736, "c": 5.951}, "sites": [["Sr", "4c", 0, 0.1266, 0.25], ["Ir", "8e", 0.2804, 0, 0], ["In", "4c", 0, 0.506, 0.25], ["In", "8g", 0.1815, 0.7715, 0.25]], "relaxed_in": "r²SCAN", "starting_structure": "a calculated one from the Alexandria database"}, "values": {"unscreened_plasma_energy_of_free_electrons_eV": 3.35, "least_unscreened_plasma_energy_over_polarisations_eV": 2.81, "polarisation_of_plasmon_and_onset": "along b", "lowest_plasmon_eV": 11.76, "interband_onset_eV": null, "reflectance_percent": {"450 nm": 40, "550 nm": 43, "633 nm": 51, "650 nm": 52}, "permittivity_at_633_nm": {"ε1": -2.5, "ε2": 11}, "interband_ε2": {"0.5 eV": 86, "0.75 eV": 52, "1 eV": 28, "1.25 eV": 18, "1.5 eV": 13, "2 eV": 11, "3 eV": 8.0, "5 eV": 8.3}, "plasmonic_quality_−ε1/ε2_at_633_nm": 0.22, "colour_CIELAB": {"L*": 72, "a*": 6, "b*": 5, "C*": 7}, "sunlight_absorbed_by_an_opaque_piece_percent": 44, "daylight_through_a_10_nm_film_percent": 43, "width_of_hyperbolic_range_eV": 0.0, "absorption_of_a_small_sphere_in_water_um2_per_um3": {"400 to 700 nm": 22, "700 to 1350 nm": 7.4}, "mean_interband_ε2_from_800_to_2500_nm": 36}, "ground_state": {"method": "r²SCAN", "program": "dft", "energy_above_hull_meV_per_atom": 27, "magnetic_order": "none"}, "notes_on_the_results": {"notes": ["The free electrons' plasma energy is 3.35 eV (3.3 along a, 3.9 along b and 2.8 along c). The plasmon is given for light polarised along b, where the crystal conducts best. That polarisation's ε₁ first rises through zero at 3.33 eV, but with an ε₂ of 6.3 that is too damped to count as a plasmon. The lowest zero that is sharp, or has little loss, is the plasmon at 11.76 eV.", "Up to 8 eV, the mean ε₂ of the transitions between bands has a local peak of 9.8 at 4.3 eV. For light polarised along b, the ε₂ of the transitions between bands is already over 1 at 0.3 eV, the lowest energy that is looked at, so no onset is given. A clear window, in which it stays under 1 just above the plasmon, is looked for only where the plasmon lies under 5 eV.", "At 633 nm, by axis, ε is −0.15 + 18i along a, −8.5 + 7.8i along b and 1.3 + 7.3i along c. Depending on the polarisation, it reflects 52% along a, 67% along b and 34% along c, a contrast of 33 points.", "The absorption of a small sphere of it in water has no strong, clear peak between 0.5 and 5 eV, but rises to 53 μm² per μm³ by 5 eV. The sphere's plasmon needs ε₁ near −3.5 and a small ε₂.", "From 1.56 eV to 3.32 eV, ε₁ is negative for one polarisation and positive for another, and that is the widest of several such stretches. But to count as hyperbolic it has to be larger in size than ε₂ in both, and no such range is 0.05 eV wide. Within that stretch it comes nearest at 2.17 eV, where ε is −3.6 + 14i along a, −4.3 + 6.9i along b and 4.0 + 6.3i along c."]}, "run_times": {"this_property": ["r²SCAN single point with independent-particle optics (12 atoms, 240 k-points, 120-point k-mesh for the optics, 190 bands, k·p interpolation between the k-points): 2.4 min on 4 vCPUs (AMD EPYC)."]}}